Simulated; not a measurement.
{"formula": "Bi25GaO39", "space_group": "P1", "property": "point defect", "of": {"defect": "Si on Ga's site"}, "method": {"name": "r²SCAN supercell at one k-point, searched from several starting structures in PBEsol, corrected for its size, and set against HSE06's band edges", "program": "VASP 6.6.1, with our DFT code for the band edges and the permittivity, and pydefect 0.10.1 for the correction"}, "notes": ["Charges from +1 to −1 were calculated, in a supercell of 130 atoms whose images lie 10.2 Å apart. There, at one mean-value k-point, away from Γ, VASP relaxed eleven defect structures with PBEsol, and then, with r²SCAN, the best at each charge that the defect held. A relaxation stops, often at its first step in the second functional, once it is predicted to gain under 4 meV more in the first or 8 meV in the second, and that gain is counted. One that runs out of steps may have up to 50 meV left. The size correction (after Kumagai and Oba) uses a static permittivity of 38 to 48 by axis.", "But for a few atoms, the crystal's cell is nearly 2 copies of a smaller one. The smaller cell's bands and phonon branches are folded into this one's zone, so a gap may be direct, or a state or mode lie at Γ, only by that folding.", "Only the nearest neighbours are listed, so longer bonds may be left out. In such a compound of Bi, HSE06's gap may be too wide as well as too narrow, and the levels' depths err with it. The edges' error also passes into the formation energies of charged states, and of those with a shallow or localised carrier.", "The remaining notes are on the crystal's structure and ground state.", "With spin–orbit coupling a gap in r²SCAN is usually too narrow, so it needn't be nearer the real one than the gap without."], "caution": "Some of these results are doubtful; see the notes after them.", "structure": {"cell": {"a": 8.879, "b": 8.917, "c": 14.404, "alpha": 90.49, "beta": 90.35, "gamma": 109.78}, "sites": [["Bi", "1a", 0, 0, 0], ["Bi", "1a", -0.0093, 0.3274, 0.5182], ["Bi", "1a", 0.0312, 0.6745, 0.6737], ["Bi", "1a", 0.094, 0.6238, 0.9245], ["Bi", "1a", 0.1637, 0.8296, 0.1884], ["Bi", "1a", 0.2048, 0.1954, 0.3286], ["Bi", "1a", 0.2458, 0.0747, 0.5759], ["Bi", "1a", 0.2575, 0.734, 0.435], ["Bi", "1a", 0.2844, 0.4213, 0.7579], ["Bi", "1a", 0.3459, 0.0473, 0.8391], ["Bi", "1a", 0.3502, 0.3806, 0.0089], ["Bi", "1a", 0.4443, 0.594, 0.237], ["Bi", "1a", 0.4908, 0.8289, 0.6709], ["Bi", "1a", 0.4948, 0.4823, 0.5016], ["Bi", "1a", 0.5032, 0.8379, 0.0175], ["Bi", "1a", 0.5411, 0.1866, 0.167], ["Bi", "1a", 0.593, 0.1214, 0.4161], ["Bi", "1a", 0.6543, 0.3284, 0.6891], ["Bi", "1a", 0.7102, 0.6765, 0.8521], ["Bi", "1a", 0.7547, 0.257, 0.9379], ["Bi", "1a", 0.7982, 0.9295, 0.247], ["Bi", "1a", 0.8206, 0.867, 0.5095], ["Bi", "1a", 0.8438, 0.5477, 0.3373], ["Bi", "1a", 0.9154, 0.0828, 0.7451], ["Bi", "1a", 0.9961, 0.3606, 0.1574], ["Ga", "1a", 0.7668, 0.6047, 0.0902], ["O", "1a", 0.0086, 0.1058, 0.2107], ["O", "1a", 0.0166, 0.6088, 0.4567], ["O", "1a", 0.09, 0.3192, 0.0326], ["O", "1a", 0.1558, 1.0021, 0.7067], ["O", "1a", 0.1846, 0.6669, 0.7815], ["O", "1a", 0.1971, 0.1494, 0.9042], ["O", "1a", 0.211, 0.6635, 0.2725], ["O", "1a", 0.2583, 0.7239, 0.5929], ["O", "1a", 0.2652, 0.8326, 0.9738], ["O", "1a", 0.274, 0.3154, 0.5927], ["O", "1a", 0.2945, 0.357, 0.2209], ["O", "1a", 0.3094, 0.035, 0.2794], ["O", "1a", 0.3195, 0.5284, 0.4202], ["O", "1a", 0.3334, 0.5278, 0.9015], ["O", "1a", 0.3853, 0.6059, 0.0924], ["O", "1a", 0.4484, 0.2858, 0.4044], ["O", "1a", 0.4572, 0.2952, 0.7886], ["O", "1a", 0.4773, 0.9274, 0.148], ["O", "1a", 0.4813, 0.0995, 0.604], ["O", "1a", 0.4893, 0.5909, 0.7082], ["O", "1a", 0.52, 0.1123, 0.9623], ["O", "1a", 0.5749, 0.8025, 0.537], ["O", "1a", 0.652, 0.5077, 0.1947], ["O", "1a", 0.6656, 0.5053, 0.9823], ["O", "1a", 0.6897, 0.6434, 0.404], ["O", "1a", 0.688, 0.1842, 0.2799], ["O", "1a", 0.7022, 0.1613, 0.7723], ["O", "1a", 0.7578, 0.3299, 0.4711], ["O", "1a", 0.7689, 0.2241, 0.0926], ["O", "1a", 0.7829, 0.819, 0.0941], ["O", "1a", 0.7695, 0.8501, 0.7222], ["O", "1a", 0.8127, 0.5292, 0.7844], ["O", "1a", 0.8247, 0.0418, 0.919], ["O", "1a", 0.8202, 0.0214, 0.4028], ["O", "1a", 0.8837, 0.0989, 0.5922], ["O", "1a", 0.9582, 0.7959, 0.2854], ["O", "1a", 0.9575, 0.7942, 0.9038], ["O", "1a", 0.9662, 0.4203, 0.6475], ["O", "1a", 0.972, 0.5912, 0.0987]], "relaxed_in": "r²SCAN", "starting_structure": "a calculated one from the Materials Project"}, "values": {"host_band_gap_eV": 3.42, "stable_charges": [1, -1], "transition_levels": [{"charges": "+1/-1", "above_valence_band_eV": 3.07, "below_conduction_band_eV": 0.35}], "formation_energy_with_fermi_level_at_valence_band_top_eV": {"+1": -2.01, "-1": 4.13}, "formation_energy_with_fermi_level_in_mid_gap_eV": -0.29, "growth_for_these_energies": {"favours_the_defect": "most", "chemical_potentials_from_elements_at_0_K_eV": {"Si": -5.67, "Ga": -2.09}, "in_equilibrium_with": ["elemental Bi", "solid Bi₂O₃ from the Materials Project", "solid Bi₂Ga₄O₉ from the Materials Project", "solid Bi₁₂SiO₂₀ from the Materials Project"]}}, "ground_state": {"method": "r²SCAN", "program": "our DFT code", "energy_above_hull_meV_per_atom": 3, "magnetic_order": "none"}, "notes_on_the_results": {"notes": ["Aligned by the mean electrostatic potential, HSE06's valence-band top lies 0.49 eV below r²SCAN's, and its conduction-band bottom 0.19 eV above r²SCAN's, whose gap is 2.74 eV with the supercell's settings. These values leave out spin–orbit coupling, which narrows the ground state's gap by 0.26 eV. Unless it is said below, a deep level stays put while those edges move, so its depth changes by that edge's shift.", "The level (+1/−1) takes more than one electron at once (negative U), and there the charge 0 lies 0.31 eV higher with its electron self-trapped (and its self-interaction taken out).", "At a charge of +1, it has 4 O at 1.65 Å, where Ga had 4 O at 1.86 Å. At a charge of −1, it has 4 O at 1.65 Å, where Ga had 4 O at 1.86 Å, and one O atom has moved 1.2 Å off its site.", "These energies put the crystal 3 meV per atom above its competing phases of other formulas, which is within the functional's error, so it is taken as level with them, which narrows the chemical potentials' range or fixes them.", "At a charge of −1 the extra electrons spread widely from each of the search's usual starting structures that settled in PBEsol, whose conduction band lies too low. So four distorted starting structures were relaxed again at a k-point where that band lies 0.27 eV higher. The lowest structure that kept those electrons localised was relaxed in r²SCAN at the usual k-point, and kept them there too.", "These further numbers aren't settled. The distortion that traps the electron costs 0.58 eV, so that its light would peak at 2.80 eV.", "With the Fermi level at the valence-band top, the formation energy is 1.37 eV at a charge of 0. By these runs that charge is never stable.", "O₂ is taken as no richer than at 1000 K and 1 bar, and all else is at 0 K. With the Fermi level less than 2.01 eV above the valence-band top its energy is below zero, so it would form until it had pushed the Fermi level back.", "The remaining notes are on the crystal's structure and ground state.", "The ground state's band edges weren't searched for again with spin–orbit coupling, so its gap with that may be too wide.", "Without spin–orbit coupling, a wide gap in r²SCAN of an oxide of Bi is typically within about 10% of the measured edge of absorption."], "on_the_method": {"known_error": "Twenty donors' levels were 0.15 eV from measured ones on average, but the seven deeper than 0.1 eV were 0.4 off and the worst 1.4; formation energies were 0.5 eV off for Schottky and Frenkel pairs, nearly all in halides, and a like calculation of neutral oxygen vacancies was 0.8 eV off."}}, "run_times": {"this_property": ["Our DFT code, r²SCAN single point (65 atoms, 12 k-points): 31 s on 16 vCPUs (AMD EPYC).", "Our DFT code, HSE06 single point with band energies (65 atoms, 6 k-points, bands at 1 k-point): 9.2 min on 32 vCPUs (AMD EPYC).", "Our DFT code, r²SCAN single point with band energies (65 atoms, 18 k-points, bands at 4 k-points): 32 s on 16 vCPUs (AMD EPYC).", "Our DFT code, r²SCAN DFPT Γ-point phonons, permittivity and Born charges with their ground state (65 atoms, 18 k-points, further k-points of its own for the field's response): 2.3 h on 16 vCPUs (AMD EPYC).", "pydefect, finite-size charge corrections, 15 runs: 2 to 8 s each on 4 vCPUs (AMD EPYC), summing to 49 s.", "Its runs, timed or not, include those on the perfect crystal, and any on an element, but not those behind its hull of competing phases."]}}